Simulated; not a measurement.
{"formula": "Fe6Ni5Pd", "space_group": "Cmmm", "property": "band gap", "method": {"name": "HSE06, without phonons or spin–orbit coupling", "program": "dft", "known_error": "In our tests HSE06 closed several narrow gaps, of up to 0.3 eV, and an optical one of 0.75 eV. A zero can also be false where the real crystal has a lower symmetry."}, "notes": ["The remaining notes are on the crystal's structure and ground state.", "r²SCAN puts the magnetic metals Cr, Fe and Co too low in energy beside many of their compounds, so one that has been made can seem unstable, most of all where that element is among its competing phases.", "r²SCAN can give a metal moments that are too large, or that the real one lacks, and can choose the wrong order."], "structure": {"cell": {"a": 3.584, "b": 10.786, "c": 7.192}, "sites": [["Fe", "4k", 0, 0, 0.2396], ["Fe", "8n", 0, 0.3305, 0.2448], ["Ni", "2b", 0.5, 0, 0], ["Ni", "4i", 0, 0.1668, 0], ["Ni", "4j", 0, 0.1708, 0.5], ["Pd", "2c", 0.5, 0, 0.5]], "relaxed_in": "r²SCAN", "starting_structure": "a calculated one from the Alexandria database"}, "values": {"band_gap_eV": 0.0}, "ground_state": {"method": "r²SCAN", "program": "dft", "energy_above_hull_meV_per_atom": 15, "band_gap_eV": 0.0, "magnetic_order": "ferromagnetic"}, "notes_on_the_results": {"notes": ["Neither spin has a gap at the Fermi level in HSE06."]}, "run_times": {"this_property": ["HSE06 single point with band energies (12 atoms, 108 k-points, bands at 12 k-points, spin-polarised): 89 s on 16 vCPUs (AMD EPYC).", "HSE06 single point (12 atoms, 108 k-points, spin-polarised): 91 s on 16 vCPUs (AMD EPYC).", "Together these used 48 vCPU-minutes."]}}